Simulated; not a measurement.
{"formula": "LiCeI4", "space_group": "P2/m", "property": "band gap", "method": {"name": "HSE06, without phonons or spin–orbit coupling", "program": "dft", "known_error": "We have no test on such magnets, and in our tests on 44 magnetic insulators of 3d metals HSE06 missed the measured gap by 0.7 eV on average."}, "notes": ["Spin–orbit coupling, which is left out, may narrow this gap.", "In our tests on 207 iodides, it took 0.2 eV off the gap in the median, and up to 0.5.", "HSE06 with spin–orbit coupling isn't set up here for magnets.", "The remaining notes are on the crystal's structure and ground state.", "r²SCAN leaves the 4f electron of trivalent Ce at the Fermi level, which can make an insulator a metal. A partly filled 4f shell has several states in r²SCAN, and a calculation can end in one that is up to 0.1 eV per atom above the lowest.", "r²SCAN+rVV10 can choose the wrong magnetic order, or give one to a crystal that really has none."], "caution": "The crystal's structure or ground state is in some doubt; see the notes after the results.", "structure": {"cell": {"a": 6.944, "b": 4.471, "c": 7.512, "beta": 91.28}, "sites": [["Li", "1a", 0, 0, 0], ["Ce", "1f", 0, 0.5, 0.5], ["I", "2m", 0.2643, 0, 0.6768], ["I", "2n", 0.2426, 0.5, 0.1604]], "relaxed_in": "r²SCAN+rVV10", "starting_structure": "a calculated one from the Alexandria database"}, "values": {"band_gap_eV": 3.11, "gap_type": "direct", "valence_top_at": "Γ", "conduction_bottom_at": "Γ", "least_direct_gap_eV": 3.11, "band_gap_with_spin_orbit_eV": null}, "ground_state": {"method": "r²SCAN+rVV10", "program": "dft", "energy_above_hull_meV_per_atom": null, "band_gap_eV": 1.03, "magnetic_order": "ferromagnetic", "kind_of_order_is_decided_in_this_method": false}, "notes_on_the_results": {"notes": ["Both edges belong to the majority spin.", "HSE06 was started in more than one way, since it can stay in whichever state of an open shell it begins with.", "The run that is given began from a filling of the orbitals that a search in PBEsol+U had found, with a U on the d or f orbitals in its semilocal first stage alone.", "It ends 24 meV per atom below the state that HSE06 reaches from r²SCAN+rVV10's moments alone, on the same structure.", "The remaining notes are on the crystal's structure and ground state.", "The magnetic order is undecided, since the lowest states are too close to rank with confidence.", "The magnetic order is in doubt, since the runs that ranked the orders may have filled the orbitals differently.", "The f electrons can settle in several states here, and a plain start needn't reach the lowest. So after a first relaxation and search of the magnetic orders, the DFT code searched for it, on coarse settings and with no symmetry imposed. The r²SCAN+rVV10 structure and order were then found again, starting from that search's orbitals. A lower state may still exist, as in a larger cell. The crystal isn't compared with competing phases, since their orbitals weren't searched in that way. The ground state wasn't run with spin–orbit coupling, since such a run can't be started from chosen orbitals here."]}, "run_times": {"this_property": ["HSE06 single point with band energies, 3 runs (6 atoms, 45 k-points, bands at 10 k-points, spin-polarised): 4.0 to 6.2 min each on 16 vCPUs (Intel Xeon), summing to 15 min.", "PBEsol+U single point (6 atoms, 18 k-points, spin-polarised): 23 s on 4 vCPUs (Intel Xeon).", "PBEsol+U single point (6 atoms, 18 k-points, spin-polarised): 32 s on 16 vCPUs (Intel Xeon).", "PBEsol+U search for the lowest filling of the orbitals (6 atoms, 18 k-points, spin-polarised, light settings): 37 s on 4 vCPUs (Intel Xeon).", "HSE06 single point with band energies, with its SCF unconverged (6 atoms, 45 k-points, bands at 10 k-points, spin-polarised): 99 s on 16 vCPUs (Intel Xeon).", "Together these used 4.5 vCPU-hours."]}}